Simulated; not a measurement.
{"formula": "La4SiAs2Se", "space_group": "P2/m", "property": "pair of antisites", "of": {"defect": "As and Si on each other's sites", "charge": 0}, "method": {"name": "r²SCAN+rVV10 supercell, relaxed in a fixed cell", "program": "dft", "known_error": "It wasn't checked against measurement; in our tests larger cells changed it by up to 0.52 eV, and may change it by more where the two atoms aren't neighbours or leave their sites."}, "notes": ["Two nearby atoms of unlike elements, from among As, La and Si, were exchanged in a supercell of 48 atoms that repeats every 11.5 Å, and all atoms were relaxed in the fixed cell.", "An element's sites are numbered in the order in which the structure lists them."], "structure": {"cell": {"a": 7.561, "b": 4.352, "c": 7.564, "beta": 109.29}, "sites": [["La", "2m", 0.2546, 0, 0.7575], ["La", "2n", 0.2514, 0.5, 0.2478], ["Si", "1a", 0, 0, 0], ["As", "1e", 0.5, 0.5, 0], ["As", "1g", 0.5, 0, 0.5], ["Se", "1f", 0, 0.5, 0.5]], "relaxed_in": "r²SCAN+rVV10", "starting_structure": "a calculated one from the Alexandria database"}, "values": {"energy_to_exchange_two_nearby_atoms_eV": -0.09}, "ground_state": {"method": "r²SCAN+rVV10", "program": "dft", "energy_above_hull_meV_per_atom": 42, "magnetic_order": "none"}, "notes_on_the_results": {"notes": ["The cheapest pair that stays exchanged is As2–Si (4.38 Å), whose exchange takes −0.09 eV. Since that is below zero, the crystal is lower with some atoms exchanged than in this order.", "The mean distance to the atoms that were nearest to each site goes from 3.09 to 3.10 Å with Si on As2's site (6 La) and from 3.08 to 3.08 Å with As on Si's site (6 La).", "A learned potential (PET-OMat) gave DFT its first guesses, and found no other low minimum by pushing the atoms around this pair, leaving aside any in which it goes back. Also relaxed: As1–Si (4.36 Å), 0.17 eV higher; La2–Si (6.88 Å), 7.19 eV higher; another La2–Si (6.88 Å), 7.19 eV higher; La1–Si (5.32 Å) from a pushed guess, 7.92 eV higher; La1–Si (5.32 Å) from its first guess, 7.98 eV higher; As2–La2 (6.89 Å), 8.46 eV higher; As2–La2 (6.88 Å) from its first guess, 8.67 eV higher; La1–Si (5.41 Å), 8.69 eV higher; As2–La2 (6.88 Å) from a pushed guess, 8.70 eV higher; As2–La1 (5.30 Å), 8.87 eV higher; As2–La1 (5.39 Å), 8.96 eV higher; As2–La1 (5.34 Å), 9.34 eV higher; and 1 more. Part of that comparison is only on the relaxation's coarser k-points. As1–La1 (3.05 Å), La2–Si (3.08 Å), La1–Si (3.07 Å), As2–La2 (3.09 Å), As2–La1 (3.10 Å) and As1–La2 (3.06 Å) don't count, since on relaxing one of the two atoms goes back to its own site. Further pairs were relaxed only with that potential, which puts As1–La1 (6.87 Å), As1–La2 (5.36 Å) and another As1–La1 (6.87 Å) higher, though it can misrank them, but can't rule out As1–La1 (6.90 Å) and another As1–La1 (6.90 Å)."]}, "run_times": {"this_property": ["The learned potential PET-OMat, relaxations of a supercell with an antisite pair, 2 runs (48 atoms): 49 s (15 defect positions) and 56 s (8 defect positions) on 16 vCPUs.", "r²SCAN+rVV10 relaxation in a fixed cell, 21 runs (48 atoms, 18 k-points): from 76 s (4 steps) to 14 min (35 steps) on 16 vCPUs, summing to 87 min.", "r²SCAN+rVV10 single point, 3 runs: from 43 s (8 atoms, 720 k-points) to 6.5 min (48 atoms, 120 k-points) on 16 vCPUs (Intel Xeon), summing to 13 min.", "r²SCAN+rVV10 single point (8 atoms, 108 k-points): 19 s on 4 vCPUs (Intel Xeon).", "Together these used 27 vCPU-hours.", "Its runs, timed or not, include those on the perfect crystal."]}}